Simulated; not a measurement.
{"formula": "Cs2Sc2ZrS6", "space_group": "C2/m", "property": "band gap", "method": {"name": "HSE06, without phonons or spin–orbit coupling, but for the values that name the coupling", "program": "dft", "known_error": "In our tests on 150 semiconductors to which it gave 1 to 4 eV, HSE06 missed the measured gap by 0.3 eV on average, and was up to about 1 eV too narrow in ionic ones."}, "notes": ["Coordinates of k are in the reciprocal axes of the conventional cell."], "values": {"band_gap_eV": 2.47, "gap_type": "indirect", "valence_top_at": "Γ", "conduction_bottom_at": "zone-boundary point k = (0, 1, 0)", "least_direct_gap_eV": 3.04, "least_direct_gap_at": "zone-boundary point k = (0, 1, 0)", "band_gap_with_spin_orbit_eV": 2.44}, "structure": {"cell": {"a": 6.508, "b": 11.279, "c": 8.428, "beta": 105.07}, "sites": [["Cs", "4g", 0, 0.167, 0], ["Sc", "4h", 0, 0.3331, 0.5], ["Zr", "2c", 0, 0, 0.5], ["S", "4i", 0.2739, 0, 0.3264], ["S", "8j", 0.2247, 0.1649, 0.6738]], "relaxed_in": "r²SCAN+rVV10", "starting_structure": "a calculated one from the Alexandria database"}, "ground_state": {"method": "r²SCAN+rVV10", "program": "dft", "energy_above_hull_meV_per_atom": 0, "band_gap_eV": 1.85, "magnetic_order": "none"}, "notes_on_the_results": {"notes": ["The gap with spin–orbit coupling is HSE06's, less the 0.03 eV that the coupling takes from the gap in r²SCAN on this structure."]}, "run_times": {"this_property": ["HSE06 single point with band energies (11 atoms, 30 k-points, bands at 5 k-points): 9 s on 16 vCPUs (AMD EPYC).", "r²SCAN single point, 2 runs (11 atoms): 8 s (30 k-points) and 10 s (144 k-points) on 4 vCPUs.", "r²SCAN single point with band energies (11 atoms, 30 k-points, bands at 76 k-points): 12 s on 16 vCPUs (Intel Xeon).", "r²SCAN single point with band energies, 2 runs (11 atoms, 30 k-points): 6 s (bands at 17 k-points) and 31 s (bands at 47 k-points) on 4 vCPUs.", "r²SCAN+SOC single point with band energies (11 atoms, 30 k-points, with a search for the band edges over many further k-points): 11 s on 16 vCPUs (AMD EPYC).", "Together these used 12 vCPU-minutes.", "Of these, the runs added for a study of the band edges with spin–orbit coupling (methods run: r²SCAN, r²SCAN+SOC) used 9.8 vCPU-minutes.", "A calculation may also rest on runs that weren't added for it."]}}